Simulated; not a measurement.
{"formula": "CaMgSn", "space_group": "P4/nmm", "property": "Mössbauer parameters", "of": {"nucleus": "119Sn"}, "method": {"name": "r²SCAN", "program": "dft", "known_error": "In our tests its isomer shifts missed 27 measured ones by 0.12 mm/s on average, and its splittings were typically a quarter off, and too large for tin(II)."}, "notes": ["The parameters are for atoms at rest. Velocities are for the γ ray of 23.87 keV. The splitting has the sign of eQVzz, for the excited level's tabulated quadrupole moment Q of −132 mb (Stone, IAEA, INDC(NDS)-0833, 2021).", "The isomer shift is against CaSnO₃ or SnO₂, from the density at the nucleus by a straight line that is fitted to the measured shifts of 27 sites. How well it ranks similar crystals hasn't been tested.", "Spin–orbit coupling is left out, which can move the gradients at and beside Sn. In our tests it moved some heavy elements' by next to nothing, and Bi's in Bi₂Se₃ by over half."], "caution": "The crystal's structure or ground state is in some doubt; see the notes after the results.", "structure": {"origin_choice": 2, "cell": {"a": 4.624, "c": 7.708}, "sites": [["Ca", "2c", 0.25, 0.25, 0.3399], ["Mg", "2a", 0.75, 0.25, 0], ["Sn", "2c", 0.25, 0.25, 0.761]], "relaxed_in": "r²SCAN", "starting_structure": "a calculated one from the Alexandria database"}, "values": {"sites": {"Sn": {"isomer_shift_mm_per_s": 1.81, "quadrupole_splitting_mm_per_s": -0.46, "Vzz_1e21_V_per_m2": 5.54, "asymmetry": 0, "Vzz_axis": "along c (towards a neighbouring Ca)"}}}, "ground_state": {"method": "r²SCAN", "program": "dft", "energy_above_hull_meV_per_atom": 24, "magnetic_order": "none"}, "notes_on_the_results": {"notes": ["By Löwdin's projections, Sn's valence shell holds 1.56 s and 4.10 p electrons, of which the p orbital along the axis of Vzz holds 1.36 electrons, and the two across it 1.37 each on average. These counts move charge from anions to cations, so they compare only between sites with like neighbours, and to about 0.03 electron. In our tests an imbalance of under 0.2 electron followed the gradient poorly. In a few test crystals an s electron was worth about +3.6 mm/s of shift, and a p electron −0.4.", "The remaining notes are on the crystal's structure and ground state.", "The crystal lies 24 meV per atom above another structure of this formula, a measured one (COD 1539684) in space group Pnma.", "In r²SCAN, a gap as narrow as this crystal's is often half the real one, or less.", "Spin–orbit coupling takes the ground state's density of states at the Fermi level from 0.00 to 0.03 per eV per atom."]}, "run_times": {"this_property": ["r²SCAN single point with electric field gradients (6 atoms, 216 k-points): 4 s on 4 vCPUs (AMD EPYC).", "r²SCAN single point (6 atoms, 216 k-points): 5 s on 4 vCPUs (AMD EPYC).", "Together these used 36 vCPU-seconds."]}}